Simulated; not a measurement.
{"formula": "TlAgCo2Br6", "space_group": "C2/c", "property": "electric field gradients and quadrupole couplings", "method": {"name": "r²SCAN+U+rVV10 (U = 2.3 eV on Co)", "program": "dft", "known_error": "In our tests on 74 crystals, none a known magnet or with a U, 83 quadrupole couplings lay typically 10% from the measured ones, but small ones can be far off, and in four salts with nearly degenerate d orbitals Fe's Mössbauer splittings were mostly 1.6 to 3 times too large."}, "notes": ["The gradients are for atoms at rest. Vzz is the tensor's principal value of largest size. A coupling is the size of eQVzz/h, for the isotope's tabulated quadrupole moment Q (Stone, IAEA, INDC(NDS)-0833, 2021). A site's number counts its element's sites in the structure's order.", "Spin–orbit coupling is left out, which can move the gradients at and beside Tl. In our tests it moved some heavy elements' by next to nothing, and Bi's in Bi₂Se₃ by over half.", "We haven't compared a gradient at Tl with measurement, so the known error doesn't cover it.", "The gradients are those of the magnetic state, whose order, uneven filling of the orbitals or slight distortion can give a site a gradient or an asymmetry that the structure's symmetry forbids. Where it makes a site's atoms differ, the largest is given. An NQR line leaves out the hyperfine field of that order, which would split it.", "The remaining notes are on the crystal's structure and ground state.", "In our tests on five chlorides and bromides, the gap in r²SCAN with a U was up to 1.5 eV too narrow.", "r²SCAN+U+rVV10 can choose the wrong magnetic order, or give one to a crystal that really has none."], "caution": "Some of these results are doubtful; see the notes after them.", "structure": {"cell": {"a": 13.784, "b": 11.989, "c": 7.375, "beta": 107.07}, "sites": [["Tl", "4e", 0, 0.1946, 0.25], ["Ag", "4e", 0, 0.6088, 0.25], ["Co", "8f", 0.2118, 0.0918, 0.7531], ["Br", "8f", 0.1075, 0.4148, 0.1392], ["Br", "8f", 0.1327, 0.0414, -0.0011], ["Br", "8f", 0.1554, 0.2765, 0.6562]], "relaxed_in": "r²SCAN+U+rVV10 (U = 2.3 eV on Co)", "starting_structure": "a calculated one from the Alexandria database"}, "values": {"sites": {"Tl": {"Vzz_1e21_V_per_m2": 6.28, "asymmetry": 0.15}, "Ag": {"Vzz_1e21_V_per_m2": 2.67, "asymmetry": 0.22}, "Co": {"Vzz_1e21_V_per_m2": -0.67, "asymmetry": 0.46, "isotope": "59Co", "quadrupole_coupling_size_MHz": 6.81, "highest_NQR_line_MHz": 1.43}, "Br1": {"Vzz_1e21_V_per_m2": 17.2, "asymmetry": 0.32, "Vzz_axis": "towards a neighbouring Co", "isotope": "79Br", "quadrupole_coupling_size_MHz": 128, "highest_NQR_line_MHz": 65.2}, "Br2": {"Vzz_1e21_V_per_m2": 19.6, "asymmetry": 0.84, "Vzz_axis": "at 29° to its shortest bond (to Co)", "isotope": "79Br", "quadrupole_coupling_size_MHz": 146, "highest_NQR_line_MHz": 81.1}, "Br3": {"Vzz_1e21_V_per_m2": 19.0, "asymmetry": 0.25, "Vzz_axis": "at 13° to its shortest bond (to Co)", "isotope": "79Br", "quadrupole_coupling_size_MHz": 142, "highest_NQR_line_MHz": 71.8}}}, "ground_state": {"method": "r²SCAN+U+rVV10", "program": "dft", "energy_above_hull_meV_per_atom": 41, "magnetic_order": "antiferromagnetic"}, "notes_on_the_results": {"notes": ["By Löwdin's projections, Br1's p orbital along the axis of Vzz holds 1.75 electrons, and the two across it 1.88 each on average; Br2's p orbital along the axis of Vzz holds 1.76 electrons, and the two across it 1.88 each on average; Br3's p orbital along the axis of Vzz holds 1.75 electrons, and the two across it 1.89 each on average. These counts move charge from anions to cations, so they compare only between sites with like neighbours, and to about 0.03 electron. In our tests an imbalance of under 0.2 electron followed the gradient poorly.", "Where the asymmetry is near 1, Vzz's sign and axis say little.", "The remaining notes are on the crystal's structure and ground state.", "The electrons with a U may settle in several states, and this is the lowest that a search found in this cell."]}, "run_times": {"this_property": ["r²SCAN+U+rVV10 single point with electric field gradients (20 atoms, 75 k-points, spin-polarised): 2.4 min on 16 vCPUs (Intel Xeon).", "r²SCAN+U+rVV10 single point (20 atoms, 75 k-points, spin-polarised): 1.9 min on 16 vCPUs (Intel Xeon).", "Together these used 69 vCPU-minutes."]}}